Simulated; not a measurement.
{"formula": "Mg6Ag2Zn", "space_group": "P-3m1", "property": "relaxed structure and formation energy", "method": {"name": "r²SCAN", "program": "dft", "known_error": "On alloys and other crystals with few anions or none in our tests, it missed measured formation enthalpies by 0.05 eV per atom and volumes by 1.5% on average. Its competing phases and elements may have used any of our builds. Put on one zero, their energies agreed within 0.13 meV per atom in nine of ten, but about one magnetic run in fifty ended in another state."}, "notes": ["A learned potential took the relaxation's first steps, and DFT finished it. No distortion of lower symmetry was looked for, except any that an order of spins or orbitals brings, so the crystal may be unstable against one.", "The hull is built from a list of measured and predicted phases of these elements, in the same method. Most of those were relaxed by a learned potential and then loosely by DFT, which in a few left the potential's cell as it was.", "In our tests the cohesive energies of 22 transition metals missed by 0.4 eV per atom on average, and a compound carries its elements' errors in proportion.", "The states at the Fermi level are averaged over about 0.1 eV.", "A label such as Mg1 counts that element's sites, in the structure's order.", "The formation energy is relative to hcp Mg, fcc Ag and hcp Zn.", "Our list of phases has no other structure of this formula, so none was compared."], "structure": {"cell": {"a": 4.756, "c": 8.775}, "sites": [["Mg", "2c", 0, 0, 0.3112], ["Mg", "2d", "1/3", "2/3", 0.0957], ["Mg", "2d", "1/3", "2/3", 0.4431], ["Ag", "2d", "1/3", "2/3", 0.7631], ["Zn", "1a", 0, 0, 0]], "relaxed_in": "r²SCAN", "before_relaxation": {"source": "a calculated one from the Alexandria database", "space_group": "P-3m1", "cell": {"a": 4.802, "c": 8.801}, "sites": [["Mg", "2c", 0, 0, 0.312], ["Mg", "2d", "1/3", "2/3", 0.0957], ["Mg", "2d", "1/3", "2/3", 0.4422], ["Ag", "2d", "1/3", "2/3", 0.762], ["Zn", "1a", 0, 0, 0]]}}, "values": {"formation_energy_eV_per_atom": -0.097, "energy_above_hull_meV_per_atom": 44, "cohesive_energy_eV_per_atom": 2.04, "band_gap_eV": 0.0, "states_at_fermi_level_per_eV_per_atom": 0.29, "unenhanced_sommerfeld_coefficient_mJ_per_K2_per_mol_of_atoms": 0.68, "density_g_per_cm3": 4.12, "volume_Å3_per_atom": 19.1, "magnetic_order": "none", "dimensions_of_bonding": 3, "is_polar": false, "nearest_neighbours_Å": {"Mg–Zn": 2.73, "Mg–Ag": 2.81}, "neighbours": {"Mg1": "1 Zn at 2.73 Å, 3 Ag at 2.82 Å and 7 Mg (3 at 2.98, 1 at 3.31 and 3 at 3.33 Å)", "Mg2": "3 Zn at 2.87 Å, 4 Ag (1 at 2.92 and 3 at 3.01 Å) and 7 Mg (1 at 3.05, 3 at 3.22 and 3 at 3.33 Å)", "Mg3": "4 Ag (1 at 2.81 and 3 at 3.29 Å) and 7 Mg (3 at 2.92, 3 at 2.98 and 1 at 3.05 Å)", "Ag": "11 Mg at 2.81 to 3.29 Å", "Zn": "8 Mg (2 at 2.73 and 6 at 2.87 Å) [cube]"}, "shortest_distances_of_other_pairs_Å": {"Ag–Zn": 3.44}, "lowest_mixture_of_other_formulas": [{"formula": "Mg26Ag7", "space_group": "Fm-3", "share_of_atoms": 0.458, "formation_energy_eV_per_atom": -0.117, "structure_is_from": "the Materials Project"}, {"formula": "Mg2Ag", "space_group": "Fd-3m", "share_of_atoms": 0.375, "formation_energy_eV_per_atom": -0.16, "structure_is_from": "Alexandria"}, {"formula": "MgZn2", "space_group": "P6_3/mmc", "share_of_atoms": 0.167, "formation_energy_eV_per_atom": -0.165, "structure_is_from": "the Materials Project"}], "energy_above_that_mixture_meV_per_atom": 44}, "notes_on_the_results": {"notes": ["No lower state came from starting with parallel spins."]}, "run_times": {"relaxation_and_ground_state": ["The learned potential PET-MAD, first guess at the structure, which DFT may not use (9 atoms): 11 s on 4 vCPUs (AMD EPYC).", "r²SCAN single point, 5 runs (9 atoms): from 7 s (75 k-points, spin-polarised) to 13 s (576 k-points) on 4 vCPUs (AMD EPYC), summing to 50 s.", "r²SCAN relaxation, 2 runs (9 atoms, 4 steps): 9 s (243 k-points) and 10 s (576 k-points) on 16 vCPUs (AMD EPYC).", "r²SCAN single point with band energies (9 atoms, 320 k-points, bands at 161 k-points): 10 s on 16 vCPUs (AMD EPYC).", "Together these used 12 vCPU-minutes."]}}